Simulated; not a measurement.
{"formula": "BaSrTiSe4", "space_group": "P2_1/m", "property": "surface energy and band edges", "of": {"face": "(0 1 0)", "termination": "Se, with BaSrTiSe2 at 1.81 Å beneath it as cut"}, "method": {"name": "r²SCAN+rVV10 on a slab, with HSE06 for the band edges that are marked so", "program": "dft", "known_error": "In our tests on ten faces, ionisation energies were on average 0.4 eV off in HSE06 and 0.8 in r²SCAN, and up to 1.1 and 1.7 too low (MgO), and seven faces' affinities 0.3 and 0.4 eV off on average, and up to 0.9 and 1.2; the surface energy is untested."}, "notes": ["The cut isn't flat, but goes round some atoms.", "The cut breaks 6.7 Ba–Se (3.36 to 3.63 Å) and 6.7 Sr–Se (3.16 to 3.70 Å) bonds per nm², for the two new faces together.", "The slab is bare and stoichiometric. A learned potential (PET-OMat) chose its cut and starting positions, from which r²SCAN+rVV10 relaxed it, with its middle held. A reconstruction may have been missed.", "The remaining notes are on the crystal's structure and ground state.", "The gap in r²SCAN+rVV10 is typically 20 to 30% too narrow, by our tests."], "structure": {"cell": {"a": 7.053, "b": 6.983, "c": 8.948, "beta": 108.31}, "sites": [["Ba", "2e", 0.2284, 0.25, 0.4305], ["Sr", "2e", 0.277, 0.25, 0.9502], ["Ti", "2e", 0.7198, 0.25, 0.8067], ["Se", "2e", 0.903, 0.25, 0.0767], ["Se", "2e", 0.9172, 0.25, 0.6339], ["Se", "4f", 0.4911, 0.5086, 0.7485]], "relaxed_in": "r²SCAN+rVV10", "starting_structure": "a calculated one from the Alexandria database", "slab": {"atoms": 42, "thickness_A": 21.0, "surface_cell": {"a": 7.05, "b": 8.95, "gamma": 108.3}}}, "values": {"surface_energy_J_per_m2": 0.41, "ionisation_energy_eV": 5.98, "electron_affinity_eV": 3.94, "ionisation_energy_hse06_eV": 6.22, "electron_affinity_hse06_eV": 3.66, "gap_at_face_eV": 2.04, "tensile_surface_stress_averaged_over_directions_N_per_m": 0.0, "outer_atoms_move_out_from_slab_middle_A": {"Se": -0.11}}, "ground_state": {"method": "r²SCAN+rVV10", "program": "dft", "energy_above_hull_meV_per_atom": 19, "magnetic_order": "none"}, "run_times": {"this_property": ["The learned potential PET-OMat, first guess at the structure, which DFT may not use (14 atoms): 11 s on 4 vCPUs (AMD EPYC).", "The learned potential PET-OMat, screening and relaxations of candidate slabs, 3 runs (at most 128 atoms): from 52 s (1 face) to 6.7 min (13 faces) on 16 vCPUs, summing to 8.7 min.", "r²SCAN+rVV10 relaxation in a fixed cell, 6 runs (cell with vacuum): from 17 s (28 atoms, 9 k-points, 4 steps) to 70 s (42 atoms, 6 k-points, 5 steps) on 16 vCPUs, summing to 4.2 min.", "r²SCAN+rVV10 single point, 7 runs (cell with vacuum): from 12 s (28 atoms, 4 k-points) to 41 s (42 atoms, 9 k-points) on 16 vCPUs (Intel Xeon), summing to 3.3 min.", "r²SCAN+rVV10 single point, 5 runs: from 22 s (14 atoms, 3×3×3 k-mesh) to 56 s (28 atoms, 4 k-points, cell with vacuum) on 4 vCPUs (Intel Xeon), summing to 3.0 min.", "r²SCAN+rVV10 single point with band energies, 3 runs (42 atoms, 9 k-points, cell with vacuum): from 67 s (bands at 16 k-points) to 2.1 min (bands at 20 k-points) on 16 vCPUs (Intel Xeon), summing to 4.6 min.", "r²SCAN+rVV10 single point with band energies, 2 runs (14 atoms, bands at 1 k-point): 31 s (3×3×3 k-mesh) and 32 s (24 k-points) on 4 vCPUs (Intel Xeon).", "HSE06 single point with band energies (14 atoms, 24 k-points, bands at 3 k-points): 33 s on 16 vCPUs (Intel Xeon).", "HSE06 single point, 3 runs (28 atoms, 4 k-points, cell with vacuum): 58 s to 2.5 min each on 16 vCPUs (Intel Xeon), summing to 4.6 min.", "Together these used 7.2 vCPU-hours.", "These runs were for 3 cuts of its faces together."]}}